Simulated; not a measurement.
{"formula": "CdSnSBr2", "space_group": "Cmcm", "property": "orbital make-up of the electronic states", "method": {"name": "r²SCAN+rVV10, with Löwdin's projections of the states", "program": "our DFT code", "known_error": "In our tests on 61 crystals, our DFT code and VASP agreed within 0.05 eV on a centre and 1 point on a share nine times in ten, but another choice of orbitals often changes a share by 10 to 60% of itself, and typically moves a centre by 0.1 eV, or by 0.3 for an early metal's d and 0.7 for a metal's p."}, "notes": ["Our DFT code projects the states on free atoms' orbitals, made orthogonal by Löwdin's method, and our own script averages over energy, so counts and shares are approximate.", "A shell's centre is the mean energy of the middle 80% of its filled states, over all its element's atoms, and its marks are the means around their 10% and 90% points. Its count includes its share of the bonds, so a formally empty shell has one too.", "In our tests against measurement (in arXiv:1505.05245 and arXiv:2007.11150), r²SCAN put the d states of Zn and Cd 1.6 to 3.2 eV too high.", "Energies are from the valence-band top, and states are counted down to −17 eV. A shell may have gaps between its marks, so its centre is a mean and needn't be a level. Weight in a distant band can pull a mark far out, and the centre too.", "The shares of the highest filled and the lowest empty state are means over any states that are degenerate with them. Those within 0.3 eV can differ, since a flatter band nearby can outweigh that state.", "These states are calculated without spin–orbit coupling, which would split Br 4p and Sn 5p.", "The remaining notes are on the crystal's structure and ground state.", "The gap in r²SCAN+rVV10 is typically 20 to 30% too narrow, by our tests."], "caution": "Some of these results are doubtful; see the notes after them.", "values": {"filled_shells": {"Cd 4d": {"electrons_per_atom": 10.0, "centre_eV": -7.93, "lower_mark_eV": -8.1, "upper_mark_eV": -7.7}, "Sn 5s": {"electrons_per_atom": 1.9, "centre_eV": -4.81, "lower_mark_eV": -8.0, "upper_mark_eV": -0.3}, "Sn 5p": {"electrons_per_atom": 1.6, "centre_eV": null, "lower_mark_eV": null, "upper_mark_eV": -0.6}, "S 3p": {"electrons_per_atom": 4.8, "centre_eV": -2.37, "lower_mark_eV": -5.6, "upper_mark_eV": -0.5}, "Br 4p": {"electrons_per_atom": 5.5, "centre_eV": -2.45, "lower_mark_eV": -4.3, "upper_mark_eV": -1.1}}, "shares_within_0.3_eV_of_the_valence_band_top_percent": {"S 3p": 40, "Sn 5s": 24, "Br 4p": 24, "Sn 5p": 10, "Cd 4d": 1, "the rest": 2}, "shares_within_0.3_eV_of_the_conduction_band_bottom_percent": {"Sn 5p": 32, "S 3p": 12, "Br 4p": 7, "Sn 5s": 4, "the rest": 45}, "shares_of_the_highest_filled_state_percent": {"S 3p": 44, "Br 4p": 24, "Sn 5s": 24, "Sn 5p": 5, "Cd 4d": 1, "the rest": 2}, "shares_of_the_lowest_empty_state_percent": {"S 3p": 20, "Sn 5p": 19, "Sn 5s": 6, "Br 4p": 4, "the rest": 50}}, "structure": {"cell": {"a": 4.044, "b": 13.857, "c": 9.66}, "sites": [["Cd", "4a", 0, 0, 0], ["Sn", "4c", 0, 0.3075, 0.25], ["S", "4c", 0, 0.9326, 0.25], ["Br", "8f", 0, 0.3612, 0.5533]], "relaxed_in": "r²SCAN+rVV10", "starting_structure": "a calculated one from the Open Quantum Materials Database"}, "ground_state": {"method": "r²SCAN+rVV10", "program": "our DFT code", "energy_above_hull_meV_per_atom": 0, "magnetic_order": "none"}, "notes_on_the_results": {"notes": ["Part of Sn 5p lies far down, among the s bands, which pull its lower mark down to −13.1 eV, and can pull its centre too, which comes out at −3.68 eV, so neither is given as a value.", "The rest of the states lies in shells that aren't named, such as most elements' outer s, or in no orbital, as between the atoms. At the conduction-band bottom it is so large that the named shells are a poor description. Most metals' empty p shells aren't projected on, so their neighbours' counts and shares take in part of that weight."]}, "run_times": {"this_property": ["Our DFT code, r²SCAN+rVV10 single point with density of states (10 atoms, 147 k-points, 1,176-point k-mesh for the density of states): 32 s on 16 vCPUs (AMD EPYC)."]}}